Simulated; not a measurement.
{"formula": "BS2F3", "space_group": "C2/c", "property": "electric field gradients and quadrupole couplings", "method": {"name": "r²SCAN+rVV10", "program": "dft", "known_error": "In our tests on 74 crystals, 83 quadrupole couplings of various elements lay typically 10% from the measured ones, and within 25% four times in five, though small ones can be far off."}, "notes": ["The gradients are for atoms at rest. Vzz is the tensor's principal value of largest size. A coupling is the size of eQVzz/h, for the isotope's tabulated quadrupole moment Q (Stone, IAEA, INDC(NDS)-0833, 2021). A site's number counts its element's sites in the structure's order.", "The remaining notes are on the crystal's structure and ground state.", "The gap of a halide in r²SCAN+rVV10 is typically 25 to 35% too narrow, by our tests."], "caution": "The crystal's structure or ground state is in some doubt; see the notes after the results.", "structure": {"cell": {"a": 8.245, "b": 9.477, "c": 5.752, "beta": 104.52}, "sites": [["B", "4e", 0, 0.0995, 0.25], ["S", "8f", 0.0636, 0.4195, 0.9196], ["F", "4e", 0, 0.9595, 0.25], ["F", "8f", 0.1411, 0.1671, 0.332]], "relaxed_in": "r²SCAN+rVV10", "starting_structure": "a calculated one from the Alexandria database"}, "values": {"sites": {"B": {"Vzz_1e21_V_per_m2": 2.63, "asymmetry": 0.11, "Vzz_axis": "at 90° to its shortest bond (to F)", "isotope": "11B", "quadrupole_coupling_size_MHz": 2.58, "highest_NQR_line_MHz": 1.29}, "S": {"Vzz_1e21_V_per_m2": -26.6, "asymmetry": 0.54, "isotope": "33S", "quadrupole_coupling_size_MHz": 44.7, "highest_NQR_line_MHz": 23.4}, "F1": {"Vzz_1e21_V_per_m2": 13.5, "asymmetry": 0.72}, "F2": {"Vzz_1e21_V_per_m2": 13.5, "asymmetry": 0.68}}}, "ground_state": {"method": "r²SCAN+rVV10", "program": "dft", "energy_above_hull_meV_per_atom": 57, "magnetic_order": "none"}, "notes_on_the_results": {"notes": ["By Löwdin's projections, B's p orbital along the axis of Vzz holds 0.45 electrons, and the two across it 0.52 each on average. These counts move charge from anions to cations, so they compare only between sites with like neighbours, and to about 0.03 electron. In our tests an imbalance of under 0.2 electron followed the gradient poorly.", "The remaining notes are on the crystal's structure and ground state.", "The crystal's relaxation moved far from the starting structure."]}, "run_times": {"this_property": ["r²SCAN+rVV10 single point with electric field gradients (12 atoms, 200 k-points): 6 s on 16 vCPUs (AMD EPYC).", "r²SCAN+rVV10 single point (12 atoms, 200 k-points): 10 s on 16 vCPUs (AMD EPYC).", "Together these used 4.3 vCPU-minutes."]}}